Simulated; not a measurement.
{"formula": "SrPbO2", "space_group": "P2_1/m", "property": "refractive index and optical absorption", "method": {"name": "r²SCAN+rVV10 by independent particles, moved to HSE06's gap, without excitons, local fields, phonons or spin–orbit coupling", "program": "dft", "known_error": "In our tests on 54 crystals with direct gaps over 1.2 eV, it missed the refractive index measured below the gap by 3% on average, while Abbe numbers were about a quarter too high, and absorption near the edge was often only half the measured."}, "notes": ["Local fields would lower the index and the absorption most for light polarised perpendicular to its layers. In our tests on four layered semiconductors, that index less the one within the layers was 0.2 to 0.6 too high, so a large birefringence may be half the real one, and a small one many times too small or of the wrong sign. If p, d or f levels of Pb form a band edge, spin–orbit coupling mixes them, which can brighten a weak or forbidden transition, though not one that parity forbids, and can shrink the spread between polarisations.", "The onsets share the error of HSE06's gap. In our tests on 150 semiconductors to which it gave 1 to 4 eV, HSE06 missed the measured gap by 0.3 eV on average, and was up to about 1 eV too narrow in ionic ones.", "Coordinates of k are in the reciprocal axes of the conventional cell.", "The remaining notes are on the crystal's structure and ground state.", "The gap in r²SCAN+rVV10 is typically 20 to 30% too narrow, by our tests."], "caution": "Some of these results are doubtful; see the notes after them.", "values": {"refractive_index_at_long_wavelengths": 2.15, "electronic_permittivity": 4.6, "refractive_index_at_589_nm": 2.25, "refractive_index_at_589_nm_by_polarisation": {"at 6° from c": 2.19, "nearly perpendicular to the bc plane": 2.23, "along b": 2.32}, "birefringence_at_long_wavelengths": 0.098, "birefringence_at_589_nm": 0.129, "abbe_number": 15, "onset_of_direct_absorption_at_1_per_μm_eV": 3.45, "onset_above_band_gap_eV": 0.27, "onset_of_direct_absorption_at_10_per_μm_eV": 3.85, "direct_absorption_at_589_nm_per_μm": 0, "efficiency_of_an_ideal_solar_cell_0.5_μm_thick_by_direct_absorption_percent": 1.3}, "structure": {"cell": {"a": 6.518, "b": 3.527, "c": 6.856, "beta": 102.48}, "sites": [["Sr", "2e", 0.2454, 0.25, 0.4306], ["Pb", "2e", 0.7564, 0.25, 0.1123], ["O", "2e", 0.0419, 0.25, 0.7265], ["O", "2e", 0.5884, 0.25, 0.3459]], "relaxed_in": "r²SCAN+rVV10", "starting_structure": "a calculated one from the Alexandria database"}, "ground_state": {"method": "r²SCAN+rVV10", "program": "dft", "energy_above_hull_meV_per_atom": 28, "magnetic_order": "none"}, "notes_on_the_results": {"notes": ["Every transition is moved up by 0.66 eV, which makes the least direct gap 3.43 eV, as in HSE06. The band gap in HSE06 is 3.18 eV, and without phonons nothing is absorbed between the two.", "The transition across r²SCAN+rVV10's least direct gap, at the zone-boundary point k = (0, 0, 0.5), is forbidden or nearly so: its Kane energy 2|p|²/m is under 0.01 eV. The first transition at that point whose mean Kane energy is 1 eV or more lies 0.50 eV higher.", "Some polarisation reaches 1 per μm at 3.43 eV, and at 3.77 eV all of them do, a spread of 0.34 eV. The first polarisation lies at 49° from a and the last along b, 90° apart.", "Up to 10 eV, the mean ε₂, smoothed by 0.1 eV, has peaks of 4.0 at 4.1 eV, 7.2 at 5.9 eV and 5.0 at 7.6 eV.", "Sunlight (AM1.5G) offers 1.1 mA/cm² above the band gap of 3.18 eV, of which a film 500 nm thick on a mirror, with no reflection at its front, absorbs 0.5 by direct transitions. With only the radiative loss of a perfect absorber with that gap, a film's efficiency would be 1.3%.", "Spin–orbit coupling, which is left out, narrows the least direct gap by 0.05 eV, and may move the onsets by as much."]}, "run_times": {"this_property": ["HSE06 single point with band energies (8 atoms, 72 k-points, bands at 8 k-points): 15 s on 16 vCPUs (AMD EPYC).", "r²SCAN+rVV10 single point with independent-particle optics (8 atoms, 120 k-points, 60-point k-mesh for the optics, 77 bands, k·p interpolation between the k-points): 23 s on 4 vCPUs (AMD EPYC).", "r²SCAN+rVV10 single point with independent-particle optics (8 atoms, 120 k-points, 1 k-point for the optics, 25 empty bands): 12 s on 4 vCPUs (AMD EPYC).", "Together these used 6.3 vCPU-minutes."]}}